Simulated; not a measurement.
{"material": "amorphous MgSiO₃ on GaAs", "family": "amorphous insulators on silicon, germanium and other cubic channels", "design": {"channel": "GaAs", "host": "Si", "guest": "Mg", "share": 0.5, "nitrogen": 0}, "what": "one periodic stack of amorphous MgSiO₃ and GaAs(001), with two interfaces", "formula": "Ga48Mg31As40O105Si31", "method": "A stack is periodic, with two abrupt interfaces on GaAs(001), and has no native oxide, interlayer, hydrogen or fixed charge. Both of the channel's faces end in Ga. The insulator has just enough extra anions to take the electrons of the faces' cut bonds. The insulator was melted and quenched between the faces by the learned potential PET-MAD, with every mass set to 25 u, under restraints that keep the channel whole, its back bonds free of anions, the anions apart and the film unpolarised. Then r²SCAN relaxed it for up to about eight steps at one k-point, with the channel's inner planes held, and lined up the two sides by the potentials at their atoms. The insulator's edges are medians over 6 cells of the glass alone, which PET-MAD quenched and r²SCAN relaxed. They are from PBE0 with 1/ε∞ of exact exchange, in one snapshot of PET-MAD's zero-point and 300 K vibrations. The channel's edges are HSE06's at r²SCAN's lattice, with the valence edge raised as spin–orbit coupling raises r²SCAN's. The code is our DFT code, but for the channel's lattice and spin–orbit shift and the glass's ε∞, which are VASP's.", "check_against_measurements": {"summary": "This method failed its check, against internal photoemission from one group on 12 channels and photoemission from seven groups on silicon. Between channels, a change in the insulator's conduction edge over the channel's valence edge was 0.68 eV off (root mean square), where 0.5 was allowed and predicting no change gives 0.70. A change of insulator was 0.69 eV off for electrons, against 0.64, and 0.87 for holes, against 0.92. Without silica, both were about twice as far off as predicting no change. Against internal photoemission, the conduction edges of insulators other than silica lay 0.5 eV too low on silicon, on average, and 0.5 eV too high on germanium. Barriers for holes were 0.7 eV too high on average, and Al₂O₃'s and HfO₂'s on silicon 0.9 to 2.3 eV too high. Nine of the alloy channels weren't compared, SiGe among them. The channel's gap, which the barrier for electrons subtracts, is unchecked, as are the density, the permittivity and the bonds.", "properties": {}}, "caveats": ["The potential feels no long-range field, and it sets where the ions near the interface end up, and so the interface's dipole. Melting eight pairs again in r²SCAN moved their mean barriers by up to 0.7 eV, and the standard errors leave that out.", "A stack has a gap if r²SCAN gives it over 0.3 eV at its one k-point. The others are averaged in, and the mean is unsound if they are the majority.", "By our own rule, a cell is partly crystallised if its cations' strongest Bragg peak is over half a perfect crystal's. Glassy ones have 0.15 to 0.4 of it, and some lie between.", "The hybrid's gaps of these glasses can miss those of real films by about 2 eV either way. Silica's is 9.9 eV against a measured 8.9 (Afanas'ev and Stesmans, 2000)."], "this_stack": {"electron_barrier_ev": 3.217, "hole_barrier_ev": 3.412, "r2scan_gap_at_one_k_point_ev": 1.94}, "mean_of_all_stacks": {"electron_barrier_ev": 2.687, "hole_barrier_ev": 3.942, "percent_with_a_gap": 100.0}, "partly_crystallised": false, "strongest_bragg_peak_of_the_cations": 0.155, "mean_atom_of_the_channel_faces": {"bonds_to_insulator_anions": 1.938, "bonds_to_insulator_cations": 0.125, "bonds_along_the_face": 0.0, "share_with_under_four_bonds": 0.062}, "largest_force_left_ev_angstrom": 0.042, "quench_ps": 13.8, "structure_from_learned_potential": {"lattice_angstrom": [[11.336, 0.0, 0.0], [0.0, 11.336, 0.0], [0.0, 0.0, 32.695]], "sites_fractional": [["Ga", 0.9843, 0.9913, 0.4258], ["Ga", 0.2915, 0.2979, 0.4212], ["Ga", 0.0236, 0.5296, 0.4388], ["Ga", 0.2281, 0.7284, 0.431], ["Ga", 0.5358, 0.0311, 0.4346], ["Ga", 0.7378, 0.243, 0.433], ["Ga", 0.4842, 0.4901, 0.4381], ["Ga", 0.7564, 0.7707, 0.4243], ["As", 0.1195, 0.3841, 0.3914], ["As", 0.3833, 0.1281, 0.3913], ["As", 0.1283, 0.8763, 0.3895], ["As", 0.3769, 0.625, 0.3903], ["As", 0.6255, 0.3839, 0.393], ["As", 0.8747, 0.1353, 0.388], ["As", 0.6198, 0.8868, 0.3863], ["As", 0.8808, 0.6255, 0.3914], ["Ga", 0.004, 0.2546, 0.3461], ["Ga", 0.2546, 0.0044, 0.3469], ["Ga", 0.0004, 0.7504, 0.3462], ["Ga", 0.2518, 0.5031, 0.3465], ["Ga", 0.5054, 0.2558, 0.347], ["Ga", 0.7526, 0.0042, 0.3451], ["Ga", 0.4978, 0.7507, 0.3465], ["Ga", 0.7524, 0.502, 0.3479], ["As", 0.125, 0.125, 0.3034], ["As", 0.375, 0.375, 0.3034], ["As", 0.125, 0.625, 0.3034], ["As", 0.375, 0.875, 0.3034], ["As", 0.625, 0.125, 0.3034], ["As", 0.875, 0.375, 0.3034], ["As", 0.625, 0.625, 0.3034], ["As", 0.875, 0.875, 0.3034], ["Ga", 0.0, 0.0, 0.2601], ["Ga", 0.25, 0.25, 0.2601], ["Ga", 0.0, 0.5, 0.2601], ["Ga", 0.25, 0.75, 0.2601], ["Ga", 0.5, 0.0, 0.2601], ["Ga", 0.75, 0.25, 0.2601], ["Ga", 0.5, 0.5, 0.2601], ["Ga", 0.75, 0.75, 0.2601], ["As", 0.125, 0.375, 0.2167], ["As", 0.375, 0.125, 0.2167], ["As", 0.125, 0.875, 0.2167], ["As", 0.375, 0.625, 0.2167], ["As", 0.625, 0.375, 0.2167], ["As", 0.875, 0.125, 0.2167], ["As", 0.625, 0.875, 0.2167], ["As", 0.875, 0.625, 0.2167], ["Ga", 0.0, 0.25, 0.1734], ["Ga", 0.25, 0.0, 0.1734], ["Ga", 0.0, 0.75, 0.1734], ["Ga", 0.25, 0.5, 0.1734], ["Ga", 0.5, 0.25, 0.1734], ["Ga", 0.75, 0.0, 0.1734], ["Ga", 0.5, 0.75, 0.1734], ["Ga", 0.75, 0.5, 0.1734], ["As", 0.125, 0.125, 0.13], ["As", 0.375, 0.375, 0.13], ["As", 0.125, 0.625, 0.13], ["As", 0.375, 0.875, 0.13], ["As", 0.625, 0.125, 0.13], ["As", 0.875, 0.375, 0.13], ["As", 0.625, 0.625, 0.13], ["As", 0.875, 0.875, 0.13], ["Ga", 0.9967, 0.0041, 0.0846], ["Ga", 0.2478, 0.2535, 0.0831], ["Ga", 0.004, 0.4975, 0.0879], ["Ga", 0.2442, 0.7563, 0.0863], ["Ga", 0.497, 0.0044, 0.0863], ["Ga", 0.7522, 0.2499, 0.0864], ["Ga", 0.4958, 0.5041, 0.0875], ["Ga", 0.7478, 0.7528, 0.0865], ["As", 0.1223, 0.387, 0.0376], ["As", 0.3756, 0.1258, 0.0391], ["As", 0.1185, 0.879, 0.0394], ["As", 0.3687, 0.6309, 0.0437], ["As", 0.6266, 0.3823, 0.0475], ["As", 0.8769, 0.1318, 0.0389], ["As", 0.6301, 0.891, 0.0417], ["As", 0.871, 0.6157, 0.0482], ["Ga", 0.9689, 0.2876, 0.9946], ["Ga", 0.258, 0.9897, 0.9946], ["Ga", 0.9845, 0.7395, 0.0044], ["Ga", 0.2249, 0.5412, 0.995], ["Ga", 0.525, 0.2488, 0.0032], ["Ga", 0.7253, 0.0418, 0.9943], ["Ga", 0.4893, 0.7702, 0.0062], ["Ga", 0.7637, 0.4815, 0.0013], ["Si", 0.6672, 0.2424, 0.7801], ["Si", 0.8736, 0.926, 0.4936], ["O", 0.7071, 0.3805, 0.7959], ["Si", 0.4148, 0.8121, 0.9311], ["O", 0.2888, 0.5842, 0.7666], ["O", 0.949, 0.0948, 0.7036], ["Mg", 0.7661, 0.316, 0.5939], ["Si", 0.5136, 0.3415, 0.5676], ["O", 0.7458, 0.721, 0.8959], ["Mg", 0.4563, 0.8493, 0.5943], ["O", 0.0924, 0.6381, 0.9739], ["O", 0.5463, 0.0952, 0.6344], ["O", 0.6167, 0.9209, 0.5882], ["O", 0.4371, 0.6827, 0.6104], ["O", 0.2322, 0.7757, 0.7234], ["O", 0.8292, 0.4192, 0.5485], ["O", 0.8962, 0.3476, 0.8472], ["O", 0.6911, 0.6539, 0.5441], ["Si", 0.0355, 0.8811, 0.8784], ["Mg", 0.0564, 0.7601, 0.7303], ["Si", 0.063, 0.4545, 0.7139], ["Si", 0.1731, 0.1923, 0.9298], ["Mg", 0.8553, 0.1596, 0.6603], ["Mg", 0.252, 0.9515, 0.7193], ["Mg", 0.8651, 0.5945, 0.7615], ["Mg", 0.492, 0.729, 0.6719], ["Mg", 0.6828, 0.1549, 0.5185], ["O", 0.572, 0.276, 0.743], ["Mg", 0.9682, 0.2564, 0.8895], ["Mg", 0.5553, 0.7515, 0.7876], ["O", 0.7616, 0.309, 0.6703], ["O", 0.9561, 0.8549, 0.6837], ["O", 0.5824, 0.5056, 0.6978], ["O", 0.6346, 0.1628, 0.9739], ["Si", 0.3174, 0.4782, 0.6725], ["O", 0.4233, 0.8173, 0.5373], ["O", 0.3362, 0.7225, 0.9026], ["O", 0.9945, 0.6387, 0.5641], ["Mg", 0.1017, 0.9941, 0.5301], ["Si", 0.3682, 0.901, 0.502], ["O", 0.9905, 0.0118, 0.4849], ["O", 0.6427, 0.1324, 0.4566], ["Mg", 0.6375, 0.8674, 0.9104], ["O", 0.5361, 0.7578, 0.9506], ["O", 0.8127, 0.2857, 0.481], ["O", 0.3728, 0.0361, 0.8333], ["Si", 0.0698, 0.2423, 0.5943], ["Si", 0.6613, 0.6179, 0.4973], ["O", 0.3627, 0.1057, 0.6817], ["Si", 0.8885, 0.8345, 0.8049], ["Si", 0.319, 0.5, 0.8057], ["O", 0.9727, 0.4652, 0.4879], ["Mg", 0.0937, 0.5186, 0.5387], ["O", 0.9368, 0.9796, 0.8924], ["Mg", 0.8244, 0.578, 0.5769], ["O", 0.461, 0.4807, 0.566], ["Mg", 0.3126, 0.1173, 0.5596], ["O", 0.4982, 0.3568, 0.9618], ["O", 0.6748, 0.7206, 0.6767], ["O", 0.7807, 0.1655, 0.7694], ["O", 0.5007, 0.2342, 0.8972], ["O", 0.1976, 0.0659, 0.9509], ["O", 0.2321, 0.3844, 0.8048], ["O", 0.3954, 0.3606, 0.6755], ["O", 0.3789, 0.0124, 0.754], ["O", 0.9213, 0.7532, 0.7671], ["O", 0.8746, 0.9726, 0.7977], ["Mg", 0.7109, 0.0262, 0.8081], ["O", 0.5873, 0.2987, 0.529], ["O", 0.8172, 0.1763, 0.9069], ["Si", 0.0245, 0.9747, 0.6981], ["Mg", 0.4235, 0.1729, 0.7373], ["O", 0.0516, 0.2559, 0.947], ["Mg", 0.5775, 0.349, 0.6684], ["O", 0.8075, 0.5327, 0.7039], ["O", 0.8687, 0.7645, 0.9655], ["O", 0.2659, 0.2442, 0.7411], ["O", 0.028, 0.581, 0.7312], ["O", 0.0731, 0.8745, 0.575], ["Mg", 0.517, 0.098, 0.8625], ["O", 0.761, 0.9779, 0.5155], ["O", 0.7558, 0.7868, 0.8196], ["O", 0.6985, 0.9993, 0.871], ["O", 0.3881, 0.2646, 0.5706], ["O", 0.7221, 0.5763, 0.9583], ["Mg", 0.7182, 0.8312, 0.5518], ["O", 0.5695, 0.9331, 0.7944], ["O", 0.1377, 0.6243, 0.4597], ["Si", 0.333, 0.6816, 0.7337], ["O", 0.8055, 0.5615, 0.8312], ["Si", 0.6803, 0.6067, 0.7064], ["O", 0.3092, 0.5783, 0.8471], ["Mg", 0.575, 0.4579, 0.7582], ["O", 0.1712, 0.2543, 0.6302], ["O", 0.296, 0.5002, 0.6229], ["O", 0.7519, 0.9691, 0.9439], ["O", 0.3696, 0.3894, 0.4556], ["O", 0.9297, 0.5946, 0.9167], ["O", 0.0829, 0.9481, 0.7428], ["O", 0.1073, 0.3571, 0.5651], ["Si", 0.0622, 0.6453, 0.9239], ["Si", 0.4248, 0.0269, 0.647], ["O", 0.1062, 0.1742, 0.7952], ["O", 0.5221, 0.5824, 0.4849], ["O", 0.4008, 0.4476, 0.8938], ["O", 0.6883, 0.7385, 0.4727], ["O", 0.1523, 0.5659, 0.8984], ["O", 0.158, 0.9345, 0.8615], ["Si", 0.2998, 0.5693, 0.8996], ["O", 0.4696, 0.9757, 0.4804], ["Si", 0.6641, 0.0431, 0.6099], ["Si", 0.8383, 0.4162, 0.5001], ["Si", 0.3726, 0.5751, 0.5878], ["O", 0.1347, 0.186, 0.8823], ["O", 0.2744, 0.5953, 0.5514], ["Si", 0.8058, 0.0357, 0.9029], ["O", 0.314, 0.5494, 0.9502], ["O", 0.9182, 0.8141, 0.5205], ["O", 0.7127, 0.1423, 0.5789], ["O", 0.5872, 0.6497, 0.8412], ["Mg", 0.1963, 0.0901, 0.8382], ["O", 0.2893, 0.2763, 0.9353], ["O", 0.7655, 0.0124, 0.6437], ["Si", 0.7778, 0.4161, 0.8407], ["O", 0.4485, 0.8895, 0.657], ["O", 0.9753, 0.4041, 0.6787], ["Si", 0.8383, 0.4313, 0.6684], ["O", 0.3128, 0.7937, 0.4735], ["O", 0.4663, 0.7306, 0.7352], ["O", 0.8395, 0.3629, 0.9739], ["O", 0.354, 0.8619, 0.9737], ["Mg", 0.3149, 0.856, 0.8585], ["O", 0.8487, 0.7878, 0.5951], ["O", 0.3401, 0.0077, 0.6051], ["O", 0.5998, 0.1702, 0.8156], ["O", 0.7437, 0.5106, 0.4799], ["O", 0.3809, 0.8201, 0.8059], ["O", 0.0615, 0.3564, 0.7502], ["Si", 0.4185, 0.3263, 0.9221], ["O", 0.3543, 0.6062, 0.6892], ["Mg", 0.8059, 0.8409, 0.6533], ["O", 0.4605, 0.9093, 0.8985], ["Mg", 0.3803, 0.6645, 0.5101], ["Mg", 0.5297, 0.4874, 0.8552], ["O", 0.5922, 0.3431, 0.609], ["O", 0.6789, 0.6249, 0.7562], ["O", 0.9358, 0.2289, 0.6093], ["Mg", 0.9502, 0.1048, 0.7665], ["O", 0.8617, 0.8864, 0.4449], ["O", 0.0699, 0.7859, 0.9139], ["Si", 0.1685, 0.2878, 0.7741], ["Si", 0.725, 0.6736, 0.848], ["Mg", 0.6743, 0.2784, 0.9238], ["O", 0.2695, 0.9944, 0.5184], ["O", 0.9755, 0.8021, 0.8426], ["Si", 0.8151, 0.6617, 0.9368], ["Mg", 0.2519, 0.2417, 0.6813], ["O", 0.8122, 0.4847, 0.6247], ["O", 0.6774, 0.4095, 0.8761], ["O", 0.4567, 0.4612, 0.8009], ["Si", 0.4271, 0.9525, 0.7953], ["O", 0.1253, 0.1192, 0.5711], ["Si", 0.9684, 0.7785, 0.5671], ["Mg", 0.2622, 0.3559, 0.593], ["O", 0.1419, 0.9947, 0.6696], ["O", 0.1916, 0.4419, 0.6918], ["Mg", 0.162, 0.9824, 0.6128]]}, "structure_after_r2scan": {"lattice_angstrom": [[11.336, 0.0, 0.0], [0.0, 11.336, 0.0], [0.0, 0.0, 32.695]], "sites_fractional": [["Ga", 0.9815, 0.9871, 0.4271], ["Ga", 0.2864, 0.2912, 0.4217], ["Ga", 0.0245, 0.526, 0.4398], ["Ga", 0.2279, 0.7262, 0.4293], ["Ga", 0.5332, 0.0248, 0.4359], ["Ga", 0.737, 0.2368, 0.4336], ["Ga", 0.4815, 0.4825, 0.4382], ["Ga", 0.7528, 0.7633, 0.4256], ["As", 0.1175, 0.381, 0.3913], ["As", 0.3824, 0.1242, 0.3918], ["As", 0.1261, 0.8755, 0.3897], ["As", 0.3769, 0.6208, 0.39], ["As", 0.6247, 0.3791, 0.3936], ["As", 0.8736, 0.1308, 0.3884], ["As", 0.618, 0.8817, 0.3874], ["As", 0.8794, 0.6214, 0.3923], ["Ga", 0.0018, 0.2518, 0.3462], ["Ga", 0.2531, 0.003, 0.3471], ["Ga", 0.9977, 0.7483, 0.3468], ["Ga", 0.2504, 0.5005, 0.3466], ["Ga", 0.504, 0.2541, 0.3474], ["Ga", 0.7503, 0.0007, 0.3457], ["Ga", 0.4966, 0.7484, 0.3465], ["Ga", 0.7506, 0.4998, 0.3482], ["As", 0.125, 0.125, 0.3034], ["As", 0.375, 0.375, 0.3034], ["As", 0.125, 0.625, 0.3034], ["As", 0.375, 0.875, 0.3034], ["As", 0.625, 0.125, 0.3034], ["As", 0.875, 0.375, 0.3034], ["As", 0.625, 0.625, 0.3034], ["As", 0.875, 0.875, 0.3034], ["Ga", 0.0, 0.0, 0.2601], ["Ga", 0.25, 0.25, 0.2601], ["Ga", 0.0, 0.5, 0.2601], ["Ga", 0.25, 0.75, 0.2601], ["Ga", 0.5, 0.0, 0.2601], ["Ga", 0.75, 0.25, 0.2601], ["Ga", 0.5, 0.5, 0.2601], ["Ga", 0.75, 0.75, 0.2601], ["As", 0.125, 0.375, 0.2167], ["As", 0.375, 0.125, 0.2167], ["As", 0.125, 0.875, 0.2167], ["As", 0.375, 0.625, 0.2167], ["As", 0.625, 0.375, 0.2167], ["As", 0.875, 0.125, 0.2167], ["As", 0.625, 0.875, 0.2167], ["As", 0.875, 0.625, 0.2167], ["Ga", 0.0, 0.25, 0.1734], ["Ga", 0.25, 0.0, 0.1734], ["Ga", 0.0, 0.75, 0.1734], ["Ga", 0.25, 0.5, 0.1734], ["Ga", 0.5, 0.25, 0.1734], ["Ga", 0.75, 0.0, 0.1734], ["Ga", 0.5, 0.75, 0.1734], ["Ga", 0.75, 0.5, 0.1734], ["As", 0.125, 0.125, 0.13], ["As", 0.375, 0.375, 0.13], ["As", 0.125, 0.625, 0.13], ["As", 0.375, 0.875, 0.13], ["As", 0.625, 0.125, 0.13], ["As", 0.875, 0.375, 0.13], ["As", 0.625, 0.625, 0.13], ["As", 0.875, 0.875, 0.13], ["Ga", 0.0001, 0.9991, 0.085], ["Ga", 0.251, 0.2484, 0.0837], ["Ga", 0.0076, 0.4932, 0.0881], ["Ga", 0.2469, 0.7523, 0.0865], ["Ga", 0.4989, 0.0009, 0.0865], ["Ga", 0.7551, 0.2455, 0.0868], ["Ga", 0.4988, 0.5002, 0.0878], ["Ga", 0.7502, 0.7494, 0.0871], ["As", 0.1275, 0.3784, 0.0391], ["As", 0.3749, 0.1169, 0.0393], ["As", 0.1185, 0.8694, 0.0398], ["As", 0.3708, 0.6234, 0.0446], ["As", 0.6264, 0.3744, 0.048], ["As", 0.8781, 0.1226, 0.0404], ["As", 0.6306, 0.8829, 0.0428], ["As", 0.8704, 0.6088, 0.0496], ["Ga", 0.9765, 0.2738, 0.9977], ["Ga", 0.2609, 0.9737, 0.9958], ["Ga", 0.9866, 0.7268, 0.0048], ["Ga", 0.2307, 0.5297, 0.9965], ["Ga", 0.5263, 0.2367, 0.0044], ["Ga", 0.7275, 0.0285, 0.9963], ["Ga", 0.4911, 0.7607, 0.0072], ["Ga", 0.768, 0.4688, 0.0033], ["Si", 0.6644, 0.2133, 0.7837], ["Si", 0.8701, 0.9155, 0.4941], ["O", 0.7047, 0.3523, 0.7985], ["Si", 0.4164, 0.794, 0.932], ["O", 0.2866, 0.558, 0.7677], ["O", 0.9438, 0.0705, 0.7039], ["Mg", 0.767, 0.3001, 0.593], ["Si", 0.509, 0.3224, 0.5665], ["O", 0.7464, 0.6981, 0.8973], ["Mg", 0.4521, 0.8302, 0.5943], ["O", 0.0946, 0.6207, 0.9765], ["O", 0.5432, 0.0779, 0.6352], ["O", 0.6115, 0.9048, 0.5878], ["O", 0.4304, 0.663, 0.6103], ["O", 0.226, 0.7503, 0.7259], ["O", 0.8291, 0.4076, 0.5485], ["O", 0.8938, 0.3228, 0.8501], ["O", 0.6851, 0.6384, 0.5452], ["Si", 0.0337, 0.8574, 0.8807], ["Mg", 0.0498, 0.7345, 0.7313], ["Si", 0.0584, 0.4291, 0.715], ["Si", 0.1726, 0.1704, 0.9314], ["Mg", 0.8523, 0.1394, 0.6602], ["Mg", 0.2442, 0.9252, 0.721], ["Mg", 0.8603, 0.5693, 0.7622], ["Mg", 0.4871, 0.7088, 0.6725], ["Mg", 0.6739, 0.1367, 0.5186], ["O", 0.5661, 0.2453, 0.7478], ["Mg", 0.9668, 0.2323, 0.8921], ["Mg", 0.5526, 0.7234, 0.7888], ["O", 0.7545, 0.288, 0.6696], ["O", 0.9473, 0.8299, 0.6857], ["O", 0.5761, 0.4781, 0.6998], ["O", 0.637, 0.1493, 0.9766], ["Si", 0.3072, 0.4615, 0.6708], ["O", 0.4207, 0.8038, 0.5369], ["O", 0.3377, 0.7024, 0.9042], ["O", 0.9892, 0.6241, 0.5649], ["Mg", 0.098, 0.9774, 0.531], ["Si", 0.3687, 0.8906, 0.5019], ["O", 0.9865, 0.0029, 0.4863], ["O", 0.6436, 0.1242, 0.4566], ["Mg", 0.6399, 0.8449, 0.9125], ["O", 0.5377, 0.7409, 0.9522], ["O", 0.8172, 0.2797, 0.4799], ["O", 0.3674, 0.0084, 0.8338], ["Si", 0.07, 0.2247, 0.5953], ["Si", 0.6585, 0.6068, 0.4979], ["O", 0.361, 0.0852, 0.6831], ["Si", 0.8862, 0.8073, 0.8079], ["Si", 0.3166, 0.4761, 0.8075], ["O", 0.9744, 0.4597, 0.4888], ["Mg", 0.0892, 0.5014, 0.5415], ["O", 0.9394, 0.9576, 0.8965], ["Mg", 0.8192, 0.5641, 0.5785], ["O", 0.4395, 0.4548, 0.567], ["Mg", 0.309, 0.096, 0.5606], ["O", 0.4995, 0.3371, 0.9613], ["O", 0.6679, 0.6944, 0.678], ["O", 0.7777, 0.1368, 0.7721], ["O", 0.4915, 0.2044, 0.8992], ["O", 0.2015, 0.0427, 0.9508], ["O", 0.2299, 0.3603, 0.8074], ["O", 0.3882, 0.3451, 0.6701], ["O", 0.3741, 0.9824, 0.7549], ["O", 0.9218, 0.7252, 0.7706], ["O", 0.8745, 0.9456, 0.8008], ["Mg", 0.7098, 0.998, 0.8109], ["O", 0.5814, 0.2839, 0.5271], ["O", 0.8153, 0.153, 0.9096], ["Si", 0.0179, 0.9495, 0.6989], ["Mg", 0.4212, 0.1423, 0.7393], ["O", 0.0515, 0.2303, 0.9498], ["Mg", 0.5714, 0.3317, 0.6648], ["O", 0.8005, 0.5073, 0.7052], ["O", 0.8712, 0.7483, 0.9656], ["O", 0.2685, 0.2248, 0.7426], ["O", 0.0218, 0.5558, 0.7316], ["O", 0.0677, 0.8586, 0.5762], ["Mg", 0.5091, 0.0664, 0.8646], ["O", 0.7558, 0.9656, 0.5155], ["O", 0.7523, 0.7601, 0.821], ["O", 0.7031, 0.9706, 0.8735], ["O", 0.3899, 0.238, 0.5721], ["O", 0.7233, 0.5612, 0.9605], ["Mg", 0.7127, 0.8164, 0.5507], ["O", 0.5658, 0.9072, 0.7963], ["O", 0.1388, 0.6229, 0.4584], ["Si", 0.3286, 0.6569, 0.7349], ["O", 0.8008, 0.5349, 0.8341], ["Si", 0.673, 0.5808, 0.708], ["O", 0.3065, 0.5565, 0.8487], ["Mg", 0.5697, 0.4254, 0.7594], ["O", 0.1705, 0.2339, 0.6315], ["O", 0.2773, 0.4903, 0.6223], ["O", 0.7509, 0.9499, 0.9471], ["O", 0.3637, 0.3859, 0.4552], ["O", 0.9321, 0.573, 0.9194], ["O", 0.0746, 0.925, 0.7441], ["O", 0.1098, 0.3393, 0.5665], ["Si", 0.0643, 0.6239, 0.9263], ["Si", 0.4228, 0.0074, 0.6479], ["O", 0.1071, 0.15, 0.796], ["O", 0.5198, 0.5721, 0.4854], ["O", 0.3965, 0.4224, 0.8948], ["O", 0.687, 0.73, 0.4746], ["O", 0.1537, 0.5413, 0.9019], ["O", 0.154, 0.9101, 0.862], ["Si", 0.3008, 0.547, 0.9012], ["O", 0.4706, 0.9726, 0.4831], ["Si", 0.6597, 0.0258, 0.6099], ["Si", 0.8398, 0.4085, 0.5001], ["Si", 0.36, 0.5598, 0.5873], ["O", 0.1345, 0.1643, 0.884], ["O", 0.2662, 0.5868, 0.5504], ["Si", 0.8068, 0.012, 0.9056], ["O", 0.3205, 0.5316, 0.9519], ["O", 0.9146, 0.8032, 0.521], ["O", 0.7072, 0.1266, 0.5791], ["O", 0.5839, 0.6247, 0.8441], ["Mg", 0.1936, 0.0664, 0.8395], ["O", 0.2858, 0.2573, 0.9389], ["O", 0.7612, 0.9929, 0.6434], ["Si", 0.7748, 0.3894, 0.8429], ["O", 0.4485, 0.8702, 0.6578], ["O", 0.9684, 0.376, 0.6811], ["Si", 0.8338, 0.4087, 0.6691], ["O", 0.3183, 0.7874, 0.4711], ["O", 0.4618, 0.7061, 0.7362], ["O", 0.8518, 0.3544, 0.9782], ["O", 0.3578, 0.8464, 0.9752], ["Mg", 0.3085, 0.8278, 0.8589], ["O", 0.8422, 0.7711, 0.5953], ["O", 0.3366, 0.9877, 0.6065], ["O", 0.6014, 0.1422, 0.8205], ["O", 0.744, 0.5025, 0.4801], ["O", 0.3781, 0.7917, 0.8072], ["O", 0.0619, 0.333, 0.7516], ["Si", 0.4143, 0.3023, 0.9234], ["O", 0.348, 0.5853, 0.6897], ["Mg", 0.7989, 0.8203, 0.6537], ["O", 0.4627, 0.891, 0.8996], ["Mg", 0.3723, 0.6537, 0.5085], ["Mg", 0.5279, 0.4621, 0.8567], ["O", 0.5931, 0.332, 0.6064], ["O", 0.674, 0.5996, 0.7578], ["O", 0.9351, 0.2119, 0.6098], ["Mg", 0.9486, 0.0751, 0.7674], ["O", 0.8599, 0.8787, 0.4452], ["O", 0.0742, 0.7641, 0.9162], ["Si", 0.1688, 0.2648, 0.7755], ["Si", 0.7219, 0.6481, 0.8499], ["Mg", 0.6651, 0.2512, 0.9229], ["O", 0.2655, 0.9785, 0.5185], ["O", 0.9683, 0.7755, 0.8471], ["Si", 0.8176, 0.6427, 0.938], ["Mg", 0.2536, 0.2237, 0.6823], ["O", 0.8136, 0.4666, 0.6258], ["O", 0.6732, 0.3818, 0.878], ["O", 0.454, 0.4366, 0.803], ["Si", 0.4231, 0.9241, 0.7963], ["O", 0.1237, 0.1009, 0.5724], ["Si", 0.963, 0.7636, 0.5677], ["Mg", 0.2673, 0.3353, 0.5947], ["O", 0.1372, 0.9652, 0.671], ["O", 0.1867, 0.4195, 0.6925], ["Mg", 0.1585, 0.9633, 0.6141]]}, "definitions": "The barrier for holes is the channel's valence edge less the insulator's, and that for electrons is the insulator's conduction edge less the channel's. By our own rule, the glass's valence edge passes over one filled level for every 20 anions, which in oxides usually puts it 0.2 to 0.7 eV under the highest, and with nitrogen can put it further. Its conduction edge passes over up to as many empty levels that are spread over fewer than ten atoms.", "run_times": ["r²SCAN and HSE06 on the channel's crystal in our DFT code (8 atoms): 46 s on 16 vCPUs (Intel Xeon).", "melt, quench and vibrations of the glass with PET-MAD, 6 runs (120 atoms): 3,242 to 4,259 s each on 4 vCPUs (AMD EPYC).", "r²SCAN relaxation of the glass in our DFT code, 6 runs (120 atoms): 161 to 710 s each on 16 vCPUs (Intel Xeon).", "levels of the glass in our DFT code, once with HSE06 and twice with dielectric-dependent PBE0, 6 runs (120 atoms): 285 to 844 s each on 16 vCPUs (AMD EPYC, Intel Xeon).", "melt and quench of the insulator on the channel with PET-MAD, 10 runs (255 atoms): 648 to 1,406 s each on 16 vCPUs (AMD EPYC, Intel Xeon).", "r²SCAN relaxation of the stack in our DFT code, 10 runs (255 atoms): 219 to 550 s each on 16 vCPUs (AMD EPYC, Intel Xeon)."]}